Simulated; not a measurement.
{"formula": "LaAgC", "space_group": "C2/m", "property": "orbital make-up of the electronic states", "method": {"name": "r²SCAN, with Löwdin's projections of the states", "program": "our DFT code", "known_error": "In our tests on 61 crystals, our DFT code and VASP agreed within 0.05 eV on a centre and 1 point on a share nine times in ten, but another choice of orbitals often changes a share by 10 to 60% of itself, and typically moves a centre by 0.1 eV, or by 0.3 for an early metal's d and 0.7 for a metal's p."}, "notes": ["Our DFT code projects the states on free atoms' orbitals, made orthogonal by Löwdin's method, and our own script averages over energy, so counts and shares are approximate.", "A shell's centre is the mean energy of the middle 80% of its filled states, over all its element's atoms, and its marks are the means around their 10% and 90% points. Its count includes its share of the bonds, so a formally empty shell has one too.", "Energies are from the Fermi level, and states are counted down to −12 eV, or −17 for La 5d and C 2p. A shell may have gaps between its marks, so its centre is a mean and needn't be a level. Weight in a distant band can pull a mark far out, and the centre too.", "Densities of states are of both spins, and are converged to about 5%, except beside narrow peaks and in dips. Those at the Fermi level are averaged over about 0.1 eV, so beside a steep edge they take in its tail.", "The rest of the states lies in shells that aren't named, such as most elements' outer s, or in no orbital, as between the atoms. Most metals' empty p shells aren't projected on, so their neighbours' counts and shares take in part of that weight.", "The d shell of La is wide enough to take in part of the neighbours' states, so its weight in the filled states and at the Fermi level can be too high.", "The f shell of La is empty in the free atom, so its count is mixed in from other states, and its weight in the filled states and at the Fermi level depends much on the projection."], "structure": {"cell": {"a": 8.359, "b": 4.143, "c": 7.449, "beta": 104.1}, "sites": [["La", "4i", 0.1066, 0, 0.3112], ["Ag", "4i", 0.3526, 0, 0.0367], ["C", "4i", 0.4197, 0, 0.4588]], "relaxed_in": "r²SCAN", "starting_structure": "a calculated one from the Alexandria database"}, "values": {"filled_shells": {"La 5d": {"electrons_per_atom": 2.0, "centre_eV": -2.54, "lower_mark_eV": -6.4, "upper_mark_eV": -0.3}, "La 4f": {"electrons_per_atom": 0.2, "centre_eV": -2.38, "lower_mark_eV": -6.0, "upper_mark_eV": -0.1}, "Ag 4d": {"electrons_per_atom": 9.8, "centre_eV": -5.19, "lower_mark_eV": -6.2, "upper_mark_eV": -4.0}, "C 2p": {"electrons_per_atom": 3.0, "centre_eV": -4.26, "lower_mark_eV": -8.9, "upper_mark_eV": -1.7}}, "states_at_the_fermi_level_per_eV_per_atom": 0.44, "mean_states_per_eV_per_atom_in_ranges_from_the_fermi_level": {"−1.5 to 0 eV": 0.36, "−0.3 to 0 eV": 0.5, "0 to 0.3 eV": 0.45, "0 to 1.5 eV": 0.56}, "shares_at_the_fermi_level_percent": {"La 5d": 52, "C 2p": 20, "La 4f": 8, "Ag 4d": 2, "the rest": 18}, "states_at_the_fermi_level_per_eV_per_atom_of_its_element": {"La 5d": 0.68, "La 4f": 0.1, "Ag 4d": 0.027, "C 2p": 0.26}}, "ground_state": {"method": "r²SCAN", "program": "our DFT code", "energy_above_hull_meV_per_atom": 47, "magnetic_order": "none"}, "notes_on_the_results": {"notes": ["Within 1.5 eV of the Fermi level the density of states, per eV and atom and averaged over about 0.1 eV, is highest (0.78) at +0.50 eV. It stays above half of that from −0.47 to +1.03 eV. Within 1.5 eV of the Fermi level it is lowest (0.23) at −1.40 eV."]}, "run_times": {"this_property": ["Our DFT code, r²SCAN single point with density of states (6 atoms, 500 k-points, 2,916-point k-mesh for the density of states): 35 s on 16 vCPUs (Intel Xeon)."]}}